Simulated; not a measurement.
{"material": "amorphous Si₆₅Al₃₅ oxide", "family": "silicate glasses and oxynitrides", "design": {"base": "Si", "second": "Al", "second_percent": 35, "third": null, "third_percent": 0, "fourth": null, "fourth_percent": 0, "nitrogen": 0}, "nominal_atomic_percent": {"Al": 12.39, "O": 64.6, "Si": 23.01}, "method": "One cell of this glass, which learned potentials quenched from the melt and DFT then relaxed. One cell's values scatter about the glass's. Springs kept the hot anions from pairing. So fast a quench leaves more disorder than a real glass has, and the composition may really crystallise or unmix. VASP then calculated the cells in r²SCAN+rVV10 at one k-point, without spin. A cell counts as relaxed if no force is over 0.15 eV/Å. A learned potential proposes how the ions follow a strain or a field, and directions in which it slides are pinned. That can leave one cell's modulus a fifth too high. The moduli are Voigt's averages, an upper bound. Neighbours are counted within 1.32 times the cation's usual distance to its three nearest anions, and their means are over the cations. The mean bond length averages each kind of bond's median. The formation energy is from the elements' crystals and molecules, whose runs had their own cutoff and k-meshes, with no correction. The electrons' responses are plain r²SCAN's. The spectrum is of independent electrons on a finer mesh, with the empty bands raised by HSE06's shift. Tauc's line is fitted where α is 30,000 to 200,000 per cm, and no gap is given where it ends well below the cells' lowest transitions. The index is at 633 nm, from ε∞ in a finite field, with that spectrum's dispersion.", "check_against_measurements": {"summary": "Against measurements on dense films and bulk glasses of oxides and oxynitrides, this method's mean error, and its root-mean-square error in a change, were: density 1% low and 5% (45 cases); Young's modulus 18% low and 21% (29 cases); index 1% high and 3% (34 cases); dielectric constant κ 3% low and 37% (76 cases); Tauc gap 13% low and 23% (31 cases, and 1 with no value). Over amorphous materials of all sorts, they were 1% high and 2% for 50 bond lengths, and 1% high and 13% for 53 coordination numbers. No formation energy or thermal conductivity was compared.", "properties": {"density": {"bar": "met", "least_change_taken_as_resolved": "12%"}, "Young's modulus": {"bar": "missed, with an error in a change of 21% (23% among films), against a bar of 11% and 64% for predicting no change", "least_change_taken_as_resolved": "26%"}, "refractive index": {"bar": "missed, with an error in a change of 4.1% among films, against a bar of 3.5% and 19% for predicting no change", "least_change_taken_as_resolved": "7%"}, "dielectric constant κ": {"bar": "missed, with an error in a change of 37% (45% among films), against a bar of 15% and 90% for predicting no change", "least_change_taken_as_resolved": "57%"}, "Tauc gap": {"bar": "missed, with an error in a change of 23%, against a bar of 9% and 39% for predicting no change", "least_change_taken_as_resolved": "26%"}, "mean bond length": {"bar": "missed, with an error in a change of 2.7% among films, against a bar of 2% and 22% for predicting no change", "least_change_taken_as_resolved": "4%"}, "mean coordination number": {"bar": "missed, with an error in a change of 13% (15% among films), against a bar of 10% and 69% for predicting no change", "least_change_taken_as_resolved": "17%"}}}, "atoms_in_the_cell": {"Al": 12, "O": 62, "Si": 22}, "density_g_per_cm3": 2.455, "youngs_modulus_gpa": 82.631, "mean_coordination": 4.088, "mean_bond_length_angstrom": 1.684, "formation_energy_ev_per_atom": -3.017, "static_dielectric_constant": 4.634, "refractive_index": 1.521, "tauc_gap_ev": 6.599, "bulk_modulus_gpa": 46.971, "shear_modulus_gpa": 34.236, "electronic_dielectric_constant": 2.286, "hse06_gap_between_levels_at_gamma_ev": 6.252, "failures": [], "structure_from_the_learned_potential": {"cubic_cell_side_angstrom": 10.963, "positions_angstrom": {"Al": [[5.752, 1.152, 9.631], [3.016, 7.287, 2.825], [9.216, 5.752, 8.467], [8.983, 7.46, 6.798], [8.289, 0.855, 3.314], [6.024, 6.518, 1.295], [7.243, 10.17, 0.941], [0.409, 4.038, 4.825], [7.846, 7.765, 10.252], [2.73, 2.037, 0.221], [4.217, 10.785, 0.546], [0.519, 5.712, 2.084]], "O": [[0.05, 7.055, 3.003], [8.74, 4.078, 1.511], [4.536, 7.832, 6.666], [6.763, 9.135, 2.203], [5.431, 3.838, 3.655], [0.458, 0.465, 6.113], [1.372, 2.624, 4.837], [9.911, 2.459, 9.339], [2.701, 0.604, 1.397], [2.114, 5.776, 7.808], [4.93, 10.464, 6.318], [9.679, 9.373, 6.537], [10.735, 9.257, 1.478], [8.933, 4.824, 9.827], [4.23, 1.385, 10.566], [1.434, 1.906, 10.075], [9.444, 2.134, 3.291], [7.629, 4.256, 4.832], [4.762, 5.453, 0.714], [5.457, 1.948, 5.515], [9.251, 0.654, 7.693], [8.107, 3.054, 7.356], [5.774, 6.008, 5.26], [5.436, 9.238, 8.659], [9.998, 3.84, 5.825], [2.928, 3.502, 1.062], [8.296, 5.6, 6.965], [8.516, 9.3, 10.913], [2.334, 5.896, 1.916], [6.687, 5.954, 2.806], [5.079, 1.394, 8.072], [6.677, 1.454, 3.19], [7.43, 1.572, 9.453], [8.493, 7.436, 8.654], [10.418, 0.246, 10.652], [4.404, 10.269, 2.503], [2.403, 5.433, 10.372], [3.82, 9.262, 10.803], [2.158, 0.189, 4.109], [10.51, 6.504, 7.443], [10.718, 2.506, 0.976], [0.013, 4.24, 3.002], [4.069, 1.744, 3.306], [2.013, 8.701, 2.714], [1.57, 7.826, 9.276], [10.634, 9.35, 4.07], [7.906, 6.45, 0.51], [0.427, 9.983, 8.295], [10.552, 5.751, 0.635], [6.115, 7.831, 10.718], [1.378, 8.017, 6.645], [4.642, 7.677, 2.098], [8.642, 0.065, 1.653], [1.046, 5.568, 5.38], [3.427, 6.865, 4.431], [5.986, 10.857, 0.042], [3.002, 9.62, 7.887], [4.055, 7.078, 9.274], [3.01, 1.281, 6.377], [8.566, 7.824, 5.142], [8.382, 10.542, 4.473], [5.433, 8.573, 4.418]], "Si": [[8.492, 4.141, 6.187], [5.348, 8.939, 2.88], [6.407, 5.056, 4.094], [3.231, 5.02, 0.754], [9.925, 3.183, 2.211], [4.786, 8.376, 9.898], [3.219, 0.452, 2.945], [9.746, 10.202, 0.7], [0.413, 8.595, 2.849], [2.538, 6.505, 9.197], [1.07, 6.406, 6.716], [9.049, 5.242, 0.417], [4.489, 9.298, 7.318], [9.243, 9.28, 4.896], [5.484, 2.249, 3.918], [10.864, 1.819, 10.467], [1.737, 1.185, 5.383], [1.579, 8.883, 8.029], [4.612, 1.093, 6.594], [8.624, 1.965, 8.459], [10.457, 10.702, 7.18], [4.773, 7.264, 5.181]]}}, "structure_relaxed_by_dft": {"cubic_cell_side_angstrom": 10.936, "positions_angstrom": {"Al": [[5.751, 1.168, 9.629], [3.01, 7.274, 2.815], [9.194, 5.729, 8.437], [8.963, 7.442, 6.777], [8.257, 0.858, 3.303], [6.013, 6.504, 1.287], [7.233, 10.142, 0.935], [0.415, 4.03, 4.8], [7.833, 7.746, 10.218], [2.728, 2.035, 0.235], [4.211, 10.761, 0.549], [0.513, 5.706, 2.078]], "O": [[0.026, 7.047, 2.991], [8.711, 4.061, 1.508], [4.494, 7.816, 6.655], [6.761, 9.113, 2.201], [5.396, 3.841, 3.634], [0.453, 0.464, 6.12], [1.363, 2.608, 4.81], [9.917, 2.468, 9.281], [2.684, 0.594, 1.397], [2.13, 5.758, 7.769], [4.915, 10.445, 6.292], [9.649, 9.34, 6.521], [10.727, 9.248, 1.465], [8.898, 4.795, 9.794], [4.241, 1.408, 10.574], [1.455, 1.895, 10.037], [9.43, 2.12, 3.284], [7.606, 4.23, 4.803], [4.753, 5.428, 0.721], [5.451, 1.959, 5.502], [9.202, 0.635, 7.687], [8.083, 3.037, 7.325], [5.758, 5.985, 5.261], [5.434, 9.209, 8.632], [9.978, 3.833, 5.8], [2.893, 3.491, 1.096], [8.279, 5.587, 6.931], [8.504, 9.276, 10.879], [2.32, 5.894, 1.907], [6.678, 5.956, 2.801], [5.082, 1.385, 8.067], [6.646, 1.458, 3.161], [7.424, 1.602, 9.466], [8.476, 7.415, 8.623], [10.386, 0.26, 10.607], [4.403, 10.247, 2.498], [2.4, 5.396, 10.341], [3.808, 9.239, 10.778], [2.145, 0.164, 4.119], [10.491, 6.483, 7.418], [10.704, 2.507, 0.962], [0.017, 4.231, 2.987], [4.037, 1.734, 3.314], [2.011, 8.689, 2.723], [1.57, 7.792, 9.261], [10.595, 9.347, 4.056], [7.89, 6.434, 0.507], [0.409, 9.947, 8.298], [10.534, 5.723, 0.623], [6.107, 7.814, 10.704], [1.379, 8.009, 6.627], [4.632, 7.658, 2.089], [8.625, 0.069, 1.65], [1.054, 5.558, 5.346], [3.411, 6.834, 4.417], [5.977, 10.819, 0.03], [2.991, 9.615, 7.89], [4.058, 7.049, 9.257], [3.005, 1.289, 6.37], [8.536, 7.799, 5.12], [8.339, 10.529, 4.474], [5.417, 8.543, 4.415]], "Si": [[8.468, 4.126, 6.159], [5.345, 8.914, 2.878], [6.388, 5.048, 4.081], [3.219, 5.002, 0.763], [9.904, 3.172, 2.202], [4.78, 8.354, 9.876], [3.199, 0.434, 2.948], [9.729, 10.186, 0.689], [0.408, 8.585, 2.843], [2.544, 6.471, 9.169], [1.076, 6.393, 6.688], [9.024, 5.221, 0.409], [4.472, 9.286, 7.301], [9.202, 9.261, 4.88], [5.456, 2.252, 3.902], [10.855, 1.824, 10.423], [1.729, 1.178, 5.381], [1.575, 8.861, 8.023], [4.609, 1.102, 6.585], [8.603, 1.965, 8.442], [10.419, 10.667, 7.178], [4.751, 7.237, 5.179]]}}, "run_times": ["melt and quench on the learned potential PET-MAD-S 1.6, 3 runs (99 atoms): 3,892 to 4,091 s each on 4 vCPUs (AMD EPYC, Intel Xeon).", "r²SCAN+rVV10 relaxation in VASP, 6 runs (96 to 99 atoms): 202 to 366 s each on 16 vCPUs (AMD EPYC, Intel Xeon).", "r²SCAN response to a field in VASP, 4 runs (96 to 99 atoms): 764 to 1,531 s each on 16 vCPUs (AMD EPYC, Intel Xeon).", "r²SCAN+rVV10 force constants in VASP, 4 runs (96 to 99 atoms): 385 to 668 s each on 16 vCPUs (AMD EPYC, Intel Xeon).", "r²SCAN+rVV10 elastic constants in VASP, 6 runs (96 to 99 atoms): 527 to 1,109 s each on 16 vCPUs (AMD EPYC, Intel Xeon).", "HSE06 levels in VASP, 4 runs (96 to 99 atoms): 106 to 147 s each on 16 vCPUs (AMD EPYC, Intel Xeon).", "r²SCAN optical spectrum in VASP, 4 runs (96 to 99 atoms): 313 to 593 s each on 16 vCPUs (AMD EPYC, Intel Xeon).", "r²SCAN response to a field in VASP (again, by damped steps, as the Born charges had missed their sum rule) (99 atoms): 1,891 s on 16 vCPUs (AMD EPYC).", "melt and quench on the learned potential PET-MAD-S 1.6 (with VASP's single points, to correct its pressure), 3 runs (96 atoms): 5,797 to 6,787 s each on 4 vCPUs (AMD EPYC)."]}